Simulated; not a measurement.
{"formula": "MgPd3", "space_group": "I4/mmm", "property": "Bader charges", "method": {"name": "r²SCAN, with Bader's analysis of the density", "program": "our DFT code", "known_error": "In our tests on over 100 crystals, our DFT code's and VASP's mean charges of an element differed by 0.01 e in the median, and by about 0.3 e at most, in perchlorates, where our DFT code's match a calculation with all the electrons."}, "notes": ["Sites are numbered by element in the order of the structure's list, and are given only where an element's atoms differ by 0.05 e or more.", "A Bader charge is not an oxidation state: in a salt it's usually smaller, and in an alloy it also counts how the atoms share the space.", "Our own script averages the atoms' charges, and gives any maximum of the density on a bond between two like atoms of a non-metal or metalloid to those atoms.", "Electrons between the atoms, as in an electride, count as an atom's unless the density has a maximum there.", "The remaining notes are on the crystal's structure and ground state.", "A crystal with this formula and space group has been made, but this one began from another, predicted structure, and needn't have the same arrangement of atoms."], "caution": "The crystal's structure or ground state is in some doubt; see the notes after the results.", "structure": {"cell": {"a": 3.963, "c": 7.764}, "sites": [["Mg", "2a", 0, 0, 0], ["Pd", "2b", 0, 0, 0.5], ["Pd", "4d", 0, 0.5, 0.25]], "relaxed_in": "r²SCAN", "starting_structure": "a calculated one from the Alexandria database"}, "values": {"mean_charges_e": {"Mg": 1.61, "Pd": -0.54}, "charges_of_unlike_sites_e": {"Pd1": -0.5, "Pd2": -0.56}, "mean_basin_volumes_Å3": {"Mg": 5.4, "Pd": 18.5}}, "ground_state": {"method": "r²SCAN", "program": "our DFT code", "energy_above_hull_meV_per_atom": 9, "magnetic_order": "none"}, "notes_on_the_results": {"notes": ["The remaining notes are on the crystal's structure and ground state.", "The crystal lies 9 meV per atom above another structure of this formula, one from the Materials Project in space group I4/mmm too but with its atoms arranged differently."]}, "run_times": {"this_property": ["Our DFT code, r²SCAN single point with Bader charges (4 atoms, 3,456 k-points): 31 s on 4 vCPUs (Intel Xeon)."]}}